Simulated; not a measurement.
{"series": "Exchange of Br in MBr5 with SiH4, giving the hydride and SiH3–Br, in the gas", "what_changes": "the central atom, M", "about": "These values are gathered from the members' own records, and the series may have further members that aren't given here. A pair of members is compared in the methods that have both. The methods disagree on it if two put it in opposite orders, each by more than any stated margin, and it's otherwise too close to tell if one is within that margin. Signs are counted likewise. A percentage is null where the mean size is within the margin. Agreement between methods doesn't show that they're right.", "quantities": [{"quantity": "the reaction's enthalpy at 298 K, in kJ/mol", "methods_and_checks": ["Single points, in Gaussian bases, on PBE0-D3(BJ) structures, with shared vibrational and spin–orbit terms. CCSD(T) is in a triple-zeta basis, with MP2's correction to quadruple zeta. A member may never have been made. The check that follows covers only the members that are marked as within it. On 30 measured exchange enthalpies (nearly all the mean, per ligand, of replacing all of a centre's halides, methyls or hydrides with HF or water), ωB97M-V is off by a mean of 5 kJ/mol (11%), and passes the marks that were set beforehand."], "members": [{"member": "TaBr5", "ωB97M-V": 25.6, "PBE0-D3(BJ)": 32.1, "r²SCAN-D4": 36.2, "ωB97M(2)": 37.2, "CCSD(T)": 35.0}, {"member": "MoBr5", "ωB97M-V": -34.5, "PBE0-D3(BJ)": -22.2, "r²SCAN-D4": -13.6, "ωB97M(2)": -10.7, "CCSD(T)": -22.3}, {"member": "WBr5", "note": "WBr5 has a degenerate ground state, whose spin–orbit lowering (about 14 kJ/mol to first order) is treated only roughly, and may be missed in part or wholly. Every method shares that error.", "ωB97M-V": -3.9, "PBE0-D3(BJ)": 3.2, "r²SCAN-D4": 7.2, "ωB97M(2)": 11.3, "CCSD(T)": 5.8}], "agreement": {"margin": 4.0, "all methods": {"on_each_member's_sign": {"agree": 2, "disagree": 0, "too_close_to_tell": 1}, "on_each_pair's_order": {"agree": 3, "disagree": 0}}, "PBE0-D3(BJ) against ωB97M-V": {"on_each_member's_sign": {"agree": 2, "disagree": 0, "too_close_to_tell": 1}, "on_each_pair's_order": {"agree": 3, "disagree": 0}, "mean_difference": 8.63, "mean_absolute_difference_as_percent_of_the_mean_size": 40.5, "mean_absolute_difference_in_changes_between_members_as_percent_of_their_mean_size": 9.7}, "r²SCAN-D4 against ωB97M-V": {"on_each_member's_sign": {"agree": 2, "disagree": 0, "too_close_to_tell": 1}, "on_each_pair's_order": {"agree": 3, "disagree": 0}, "mean_difference": 14.2, "mean_absolute_difference_as_percent_of_the_mean_size": 66.6, "mean_absolute_difference_in_changes_between_members_as_percent_of_their_mean_size": 17.1}, "ωB97M(2) against ωB97M-V": {"on_each_member's_sign": {"agree": 2, "disagree": 0, "too_close_to_tell": 1}, "on_each_pair's_order": {"agree": 3, "disagree": 0}, "mean_difference": 16.9, "mean_absolute_difference_as_percent_of_the_mean_size": 79.1, "mean_absolute_difference_in_changes_between_members_as_percent_of_their_mean_size": 20.3}, "CCSD(T) against ωB97M-V": {"on_each_member's_sign": {"agree": 2, "disagree": 0, "too_close_to_tell": 1}, "on_each_pair's_order": {"agree": 3, "disagree": 0}, "mean_difference": 10.4, "mean_absolute_difference_as_percent_of_the_mean_size": 48.9, "mean_absolute_difference_in_changes_between_members_as_percent_of_their_mean_size": 4.7}}}, {"quantity": "the saddle point's enthalpy over the separate reactants at 298 K, in kJ/mol", "methods_and_checks": ["Single points, in Gaussian bases, on PBE0-D3(BJ) structures, with shared vibrational and spin–orbit terms. CCSD(T) is in a triple-zeta basis, with MP2's correction to quadruple zeta. A member may never have been made. The check that follows covers only the members that are marked as within it. A check on 9 measured activation energies (of β-hydride elimination from alkyls of B, Al and Ga, and of the decay of SiH4, Si2H6 and GeH4) missed its marks, as only 5 gave a saddle in PBE0. With ωB97M-V added for such saddles, 9 of the same cases give one, and ωB97M-V is off by a mean of 10 kJ/mol (6.3%), and most on Si2H6, whose saddle lies under its products. Its changes between like molecules are 83% off, and too few are clear for a verdict. Any complex of the two reactants isn't calculated here. Where a Lewis acid meets a base such as NH3 or H2O, the barrier from their complex can be higher by 100 kJ/mol or more."], "members": [{"member": "TaBr5", "ωB97M-V": 67.8, "PBE0-D3(BJ)": 59.9, "r²SCAN-D4": 70.0, "ωB97M(2)": 71.1, "CCSD(T)": 70.8}, {"member": "MoBr5", "ωB97M-V": 49.0, "PBE0-D3(BJ)": 40.2, "r²SCAN-D4": 52.3, "ωB97M(2)": 53.9, "CCSD(T)": 49.7}, {"member": "WBr5", "note": "WBr5 has a degenerate ground state, whose spin–orbit lowering (about 14 kJ/mol to first order) is treated only roughly, and may be missed in part or wholly. Every method shares that error.", "ωB97M-V": 54.6, "PBE0-D3(BJ)": 47.5, "r²SCAN-D4": 60.7, "ωB97M(2)": 58.2, "CCSD(T)": 57.9}], "agreement": {"margin": 4.0, "all methods": {"on_each_member's_sign": {"agree": 3, "disagree": 0}, "on_each_pair's_order": {"agree": 3, "disagree": 0}}, "PBE0-D3(BJ) against ωB97M-V": {"on_each_member's_sign": {"agree": 3, "disagree": 0}, "on_each_pair's_order": {"agree": 3, "disagree": 0}, "mean_difference": -7.93, "mean_absolute_difference_as_percent_of_the_mean_size": 13.9, "mean_absolute_difference_in_changes_between_members_as_percent_of_their_mean_size": 9.0}, "r²SCAN-D4 against ωB97M-V": {"on_each_member's_sign": {"agree": 3, "disagree": 0}, "on_each_pair's_order": {"agree": 3, "disagree": 0}, "mean_difference": 3.87, "mean_absolute_difference_as_percent_of_the_mean_size": 6.8, "mean_absolute_difference_in_changes_between_members_as_percent_of_their_mean_size": 20.7}, "ωB97M(2) against ωB97M-V": {"on_each_member's_sign": {"agree": 3, "disagree": 0}, "on_each_pair's_order": {"agree": 3, "disagree": 0}, "mean_difference": 3.93, "mean_absolute_difference_as_percent_of_the_mean_size": 6.9, "mean_absolute_difference_in_changes_between_members_as_percent_of_their_mean_size": 8.5}, "CCSD(T) against ωB97M-V": {"on_each_member's_sign": {"agree": 3, "disagree": 0}, "on_each_pair's_order": {"agree": 3, "disagree": 0}, "mean_difference": 2.33, "mean_absolute_difference_as_percent_of_the_mean_size": 4.1, "mean_absolute_difference_in_changes_between_members_as_percent_of_their_mean_size": 13.8}}}]}